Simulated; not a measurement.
{"formula": "Ba6Sn2NF", "space_group": "Fm-3m", "property": "Mössbauer parameters", "of": {"nucleus": "119Sn"}, "method": {"name": "r²SCAN+rVV10", "program": "dft", "known_error": "In our tests its isomer shifts missed 27 measured ones by 0.12 mm/s on average, and its splittings were typically a quarter off, and too large for tin(II)."}, "notes": ["The parameters are for atoms at rest. Velocities are for the γ ray of 23.87 keV.", "The isomer shift is against CaSnO₃ or SnO₂, from the density at the nucleus by a straight line that is fitted to the measured shifts of 27 sites. How well it ranks similar crystals hasn't been tested.", "The values leave out spin–orbit coupling."], "caution": "The crystal's structure or ground state is in some doubt; see the notes after the results.", "values": {"sites": {"Sn": {"isomer_shift_mm_per_s": 1.85, "quadrupole_splitting_mm_per_s": 0}}}, "structure": {"cell": {"a": 10.99}, "sites": [["Ba", "24e", 0.2427, 0, 0], ["Sn", "8c", 0.25, 0.25, 0.25], ["N", "4a", 0, 0, 0], ["F", "4b", 0.5, 0.5, 0.5]], "relaxed_in": "r²SCAN+rVV10", "starting_structure": "a calculated one from the Alexandria database"}, "ground_state": {"method": "r²SCAN+rVV10", "program": "dft", "energy_above_hull_meV_per_atom": 0, "magnetic_order": "none"}, "notes_on_the_results": {"notes": ["By Löwdin's projections, Sn's valence shell holds 1.41 s and 3.19 p electrons. These counts move charge from anions to cations, so they compare only between sites with like neighbours, and to about 0.03 electron. In a few test crystals an s electron was worth about +3.6 mm/s of shift, and a p electron −0.4.", "The remaining notes are on the crystal's structure and ground state.", "The ground state's bands, in r²SCAN+rVV10, touch or overlap only slightly, and that functional can close a real gap."]}, "run_times": {"this_property": ["r²SCAN+rVV10 single point with electric field gradients (10 atoms, 11×11×11 k-mesh): 10 s on 16 vCPUs (AMD EPYC).", "r²SCAN+rVV10 single point with electric field gradients (10 atoms, 8×8×8 k-mesh): 18 s on 4 vCPUs (AMD EPYC).", "r²SCAN+rVV10 single point (10 atoms, 7×7×7 k-mesh): 22 s on 4 vCPUs (AMD EPYC).", "Together these used 5.3 vCPU-minutes."]}}